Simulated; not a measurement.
{"formula": "CrP3O9", "space_group": "Cc", "property": "a calculation that gave no result", "of": {"calculation": "magnetocrystalline anisotropy", "settings": {"functional": "r2SCAN", "self-consistent": false}}, "method": {"name": "magnetocrystalline anisotropy, for the crystal as relaxed in r²SCAN+U (U = 1 eV on Cr)", "program": "dft"}, "notes": ["The remaining notes are on the crystal's structure and ground state.", "In our tests on oxides, the gap in r²SCAN with a U missed measured ones by 0.5 eV on average, and was about as often too wide as too narrow.", "r²SCAN+U can choose the wrong magnetic order, or give one to a crystal that really has none."], "caution": "The crystal's structure or ground state is in some doubt; see the notes after the results.", "structure": {"cell": {"a": 13.08, "b": 19.025, "c": 9.369, "beta": 126.97}, "sites": [["Cr", "4a", 0, 0.0794, 0], ["Cr", "4a", 0.0024, 0.4113, 0.0038], ["Cr", "4a", 0.4802, 0.2557, 0.9676], ["P", "4a", 0.1258, 0.1956, 0.3032], ["P", "4a", 0.128, 0.1362, 0.8104], ["P", "4a", 0.1434, 0.4735, 0.8365], ["P", "4a", 0.2245, 0.3537, 0.7101], ["P", "4a", 0.2514, 0.3149, 0.2553], ["P", "4a", 0.266, 0.9814, 0.2751], ["P", "4a", 0.3494, 0.1377, 0.6566], ["P", "4a", 0.3534, 0.1979, 0.1559], ["P", "4a", 0.3663, 0.4684, 0.6804], ["O", "4a", 0.0125, 0.2113, 0.299], ["O", "4a", 0.0252, 0.1098, 0.8206], ["O", "4a", 0.0451, 0.4658, 0.8678], ["O", "4a", 0.088, 0.1694, 0.6402], ["O", "4a", 0.0974, 0.1635, 0.1375], ["O", "4a", 0.1281, 0.3068, 0.5621], ["O", "4a", 0.1268, 0.4677, 0.2195], ["O", "4a", 0.1338, 0.3385, 0.0795], ["O", "4a", 0.1512, 0.4013, 0.7602], ["O", "4a", 0.1546, 0.0188, 0.1193], ["O", "4a", 0.2151, 0.2625, 0.3522], ["O", "4a", 0.2166, 0.1445, 0.4654], ["O", "4a", 0.2171, 0.1898, 0.9687], ["O", "4a", 0.2257, 0.0747, 0.8582], ["O", "4a", 0.2678, 0.4057, 0.6216], ["O", "4a", 0.2816, 0.4767, 0.0234], ["O", "4a", 0.3332, 0.0616, 0.7076], ["O", "4a", 0.3356, 0.2704, 0.2199], ["O", "4a", 0.3375, 0.3224, 0.8779], ["O", "4a", 0.3386, 0.3685, 0.3894], ["O", "4a", 0.3572, 0.1892, 0.7827], ["O", "4a", 0.3676, 0.0222, 0.435], ["O", "4a", 0.3749, 0.1412, 0.2804], ["O", "4a", 0.3999, 0.4976, 0.8514], ["O", "4a", 0.455, 0.2096, 0.1322], ["O", "4a", 0.4567, 0.1388, 0.6421], ["O", "4a", 0.4769, 0.4473, 0.6819]], "relaxed_in": "r²SCAN+U (U = 1 eV on Cr)", "starting_structure": "a measured one from the Crystallography Open Database"}, "ground_state": {"method": "r²SCAN+U", "program": "dft", "energy_above_hull_meV_per_atom": 0, "magnetic_order": "ferromagnetic", "kind_of_order_is_decided_in_this_method": false}, "notes_on_the_results": {"notes": ["The anisotropy is not settled, since the spins' response to spin–orbit coupling comes out unstable. An unstable response may be the method's fault, or the calculated collinear order may be no minimum.", "The remaining notes are on the crystal's structure and ground state.", "The magnetic order is undecided, since the lowest states are too close to rank with confidence.", "The gap depends on the order: in r²SCAN+U and on the same k-points, another state, with opposed spins and no net moment, has a gap that is 0.13 eV wider."]}, "run_times": {"this_calculation": ["r²SCAN single point with force-theorem magnetic anisotropy, stopped by an error, 3 runs (78 atoms, 12 k-points, spin-polarised): 7.3 to 13 min each on 16 vCPUs (AMD EPYC), summing to 30 min."]}}